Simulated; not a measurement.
{"step": "POF3* → PF3* + O*", "face": "Ir(111)", "about": "Part of a network of reactions for the thermal atomic layer deposition of Ir on itself. The slab was cut from the crystal at rev-vdW-DF2's lattice (a = 3.859 Å), and is 11.1 Å thick, with its lowest 67% of atoms held. In rev-vdW-DF2's tests of this slab with Cl, CO and an adatom, a finer k-mesh than the energies' moved an energy of adsorption by up to 0.02 eV (1.0%), a wider cell (where the site was the same) by 0.05 eV (2.3%), and more held layers by 0.06 eV (2.9%), where the percentages are of those energies' mean size.", "method": "Plane-wave PAW DFT in our DFT code. rev-vdW-DF2 made the structures and vibrations, from starts that learned potentials proposed, and r²SCAN+rVV10, optB88-vdW and RPBE are single points on those structures. optB88-vdW is close kin to rev-vdW-DF2, so their agreement shows little, and RPBE has no dispersion, so it binds large fragments too weakly. A star marks what is adsorbed. Each fragment is alone in its cell on a clean face, where a film that grows is crowded and rough. Energies are electronic, with no zero-point energy unless they say so. The slab is Ir96, with its lowest 64 atoms held, in a cell of 1.03 nm² by 27.5 Å, with a dipole correction. Its k-mesh is 2×2 shifted for structures and 3×3 shifted for energies, which are extrapolated from a Gaussian smearing of 0.2 eV. Each energy had a search for lower electronic states. rev-vdW-DF2's also tested for a magnet, and the other methods have spin only where it found one. Wavenumbers are with the slab held still, so by the reduced mass the stretch of a bond to one of its atoms is too low, by up to about half where that atom is much the lighter. Reactants and products are each at their lowest found, and apart, from runs that aren't among those timed here. Free molecules and solids were relaxed in rev-vdW-DF2 too, in cells and meshes of their own, and each method has one cutoff for them and the slab. Atoms count as bonded within 1.22 times the sum of their covalent radii plus 0.1 Å, and hollows of different stacking aren't told apart.", "search": "The learned potential PET-MAD began 18 scans and 40 guesses with the bonds half made, and refined the lowest, which it also tried at 24 other places. Another learned potential climbed from 32 copies of the lowest tops. DFT tried 1 of the lowest paths, and a lower one may exist. Moves between sites and conformers are taken to be faster than the step. One calculator jumped between all these structures, which is the likely cause of any warning on its trajectory's energy.", "known_errors": ["Against 15 barriers of small molecules on Ru, Rh, Ir and NiAl, derived from measurements (three are those of functionals that match molecular beams, one of them RPBE), the mean absolute error was 0.41 eV (46% of the mean size) in rev-vdW-DF2, 0.50 (55%) in r²SCAN+rVV10, 0.35 (39%) in optB88-vdW and 0.16 (18%) in RPBE. On average rev-vdW-DF2 put the 7 from the gas 0.56 eV (77%) too low, the 5 splittings on the surface 0.29 eV (31%) too low and the 3 recombinations 0.28 eV (22%) too high. In rev-vdW-DF2, 29 differences between them of over 0.2 eV (0.87 on average) were 58% off, and 86% had the right sign. So rev-vdW-DF2 missed our pass mark (0.2 eV and 25%, with differences under 50% off and 85% right in sign). RPBE met it. Trends between faces are barely tested. No measured case had a halogen, a precursor or a large ligand, or was on Mo or a silicide.", "A random 162 steps were searched again on PET-MAD alone, about three times as hard and from another seed. In rev-vdW-DF2 its top was over 0.1 eV lower (about 14% of a typical barrier) in 24, and that much higher in 11. Only 10 of the lower ones were converged saddles that lead to the products, and those were at most 0.5 eV lower.", "As a test of the program alone, VASP made r²SCAN+rVV10 single points on the same structures for 1099 steps of smaller fragments without spin. Its barriers differed from our DFT code's by a mean 0.004 eV (0.6% of their mean size), and by at most 0.03."], "outcome": "The top is a saddle that was converged on DFT's forces, with a negative curvature along its mode. DFT relaxations from its two sides gave the structures before and after it. Those could stop at 0.05 eV/Å, so either may be a shelf and no true minimum.", "top_above_the_reactants_eV": {"rev-vdW-DF2": 0.02, "r²SCAN+rVV10": 0.05, "optB88-vdW": 0.02, "RPBE": 0.01, "range": "0.04 eV, of values near zero (0.03 eV without RPBE)"}, "top_above_the_free_molecule_eV": {"rev-vdW-DF2": -0.4, "r²SCAN+rVV10": -0.59, "optB88-vdW": -0.41, "RPBE": 0.59, "range": "1.18 eV, 237% of their mean size (0.19 eV without RPBE)", "signs": "differ, but only by RPBE's"}, "reaction_energy_eV": {"rev-vdW-DF2": -0.75, "r²SCAN+rVV10": -0.79, "optB88-vdW": -0.75, "RPBE": -0.85, "range": "0.10 eV, 13% of their mean size (0.04 eV without RPBE)", "signs": "agree"}, "rates": {"about": "By transition-state theory, at kT/h over the highest in free energy of the top and the two sides, with no tunnelling, diffusion or count of equivalent paths. Where two fragments meet, a constant is per site, and is to be multiplied by both coverages. The adsorbate's atoms vibrate harmonically on a rigid slab, with imaginary modes and those under 50 cm⁻¹ raised to that, which understates the entropy of what is loosely bound.", "°C": [200, 300, 400], "forward": {"rev-vdW-DF2_zero_point_change_to_the_top_eV": -0.02, "rev-vdW-DF2_prefactor_over_the_top_at_300_°C_per_s": "5.9e+12", "log10_rate_constant_per_s": {"rev-vdW-DF2": [12.7, 12.8, 12.8], "r²SCAN+rVV10": [12.4, 12.5, 12.6], "optB88-vdW": [12.8, 12.8, 12.8], "RPBE": [12.8, 12.8, 12.9], "range": [0.4, 0.3, 0.3], "range_without_RPBE": [0.4, 0.3, 0.2]}}, "backward": {"rev-vdW-DF2_zero_point_change_to_the_top_eV": -0.02, "rev-vdW-DF2_prefactor_over_the_top_at_300_°C_per_s": "1.9e+12", "log10_rate_constant_per_s": {"rev-vdW-DF2": [4.2, 5.7, 6.7], "r²SCAN+rVV10": [3.5, 5.0, 6.1], "optB88-vdW": [4.3, 5.7, 6.7], "RPBE": [3.3, 4.9, 6.0], "range": [1.0, 0.8, 0.7], "range_without_RPBE": [0.8, 0.7, 0.6]}}, "from_the_gas": {"about": "Of an ideal gas that is trapped at every collision, and then either leaves or takes this step, on 15 sites a nm².", "collisions_per_site_and_s_at_10_Pa": [7900.0, 7200.0, 6600.0], "log10_chance_per_collision": {"rev-vdW-DF2": [-0.4, -0.9, -1.3], "r²SCAN+rVV10": [0.0, -0.1, -0.2], "optB88-vdW": [-0.4, -0.9, -1.3], "RPBE": [-10.8, -9.6, -8.7], "range": [10.8, 9.5, 8.5], "range_without_RPBE": [0.4, 0.8, 1.1]}}}, "in_rev-vdW-DF2": {"apart": {"POF3*": "O to 2 Ir; P to 1 Ir", "PF3*": "P to 1 Ir", "O*": "O to 3 Ir"}, "along_the_path": {"before": {"eV_against_the_top_on_the_structures_mesh": -0.03, "parting_O1–P2_Å": 1.85, "bonded": "O to 2 Ir; P to 1 Ir"}, "top": {"eV_against_the_top_on_the_structures_mesh": 0.0, "parting_O1–P2_Å": 2.11, "bonded": "O to 2 Ir; P to 1 Ir"}, "after": {"eV_against_the_top_on_the_structures_mesh": -0.82, "parting_O1–P2_Å": 3.41, "bonded": "O to 3 Ir; P to 1 Ir"}}, "at_the_top": {"bonds_to_the_slab_Å": {"O1–Ir(s)": [2.05, 2.05], "P2–Ir(s)": [2.26]}, "own_bonds_Å": {"O1–P2": 2.11, "P2–F3": 1.57, "P2–F4": 1.6, "P2–F5": 1.57}, "bader_charge_e": -0.59, "bader_charges_e": {"O1": -0.83, "P2": 2.61, "F3": -0.79, "F4": -0.8, "F5": -0.79}, "work_function_eV": {"clean": 5.75, "with_it": 6.02}, "d_band_centre_of_the_bonded_atoms_when_clean_eV": -2.13, "largest_move_of_a_slab_atom_Å": 0.12, "wavenumbers_cm-1": "162i 49 95 105 196 213 214 337 375 400 497 528 745 825 864", "structure_Å": "O1 0.00 0.00 1.60; P2 1.72 -0.99 2.32; F3 1.89 0.34 3.14; F4 2.96 -1.71 3.03; F5 0.65 -1.81 3.14; Ir(s) -0.69 -1.17 0.07; Ir(s) 0.67 1.19 0.07; Ir(s) 2.11 -1.22 0.11"}}, "notes": ["In RPBE the reactant lies above the free molecule at this structure, so that method's rates here mean little.", "No barrier was sought between the gas and its adsorbed state."], "run_times": ["a search for a fragment's poses with the learned potential PET-MAD (101 atoms): 1,012 s on 16 vCPUs (AMD EPYC).", "a search for a step's saddles with the learned potential PET-MAD (101 atoms): 974 s on 16 vCPUs (AMD EPYC).", "rev-vdW-DF2 search for a saddle and its ends in our DFT code, with the learned potential PET-MAD choosing the steps (101 atoms): 722 s on 16 vCPUs (AMD EPYC).", "rev-vdW-DF2 relaxation of a slab in our DFT code (96 atoms): 58 s on 16 vCPUs (AMD EPYC).", "rev-vdW-DF2 single point on a slab in our DFT code, with a search for lower electronic states, 3 runs (96 to 101 atoms): 30 to 736 s each on 16 vCPUs (AMD EPYC).", "r²SCAN+rVV10 single point on a slab in our DFT code, with a search for lower electronic states, 2 runs (96 to 101 atoms): 206 to 321 s each on 16 vCPUs (AMD EPYC).", "optB88-vdW single point on a slab in our DFT code, with a search for lower electronic states, 2 runs (96 to 101 atoms): 52 to 83 s each on 16 vCPUs (AMD EPYC).", "RPBE single point on a slab in our DFT code, with a search for lower electronic states, 2 runs (96 to 101 atoms): 39 to 73 s each on 16 vCPUs (AMD EPYC).", "searches for saddles and their ends with a learned potential, and not DFT (101 atoms): 11 s on one shared H100.", "rev-vdW-DF2 force constants of an adsorbate by finite differences in our DFT code (101 atoms): 1,108 s on 16 vCPUs (AMD EPYC)."]}